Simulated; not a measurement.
{"film": "amorphous InGaZnO₄ of low density (5.24 g/cm³)", "defect": "an oxygen vacancy", "method": "Plane-wave PAW DFT in VASP 6.6.1, with the potentials In_d, Ga_d_GW, Zn, O and H, at 450 eV, in a periodic amorphous cell of about 72 metal atoms, made self-consistent at the one k-point (¼, ¼, ¼). Each run begins with a rough one in PBEsol, which in a charged cell gives a BRMIX warning, as it starts from neutral atoms. Every run is a single point at a structure that r²SCAN relaxed in our DFT code, in a cell that a learned potential had quenched. A defect's structure is a minimum from a search about one site. It needn't be the lowest there, nor its charge the stable one. The cell has one defect for about 100 O, and a uniform background cancels any charge. Its O are matched to the perfect film's by the least movement, which also names any vacant site, and a distance from the defect is from the nearest of that site and its H. r²SCAN and LAK are meta-GGAs, and HSE06 is a screened hybrid. A shift is a core electron's binding energy, as XPS sees it, less its element's mean in the perfect cell. An initial-state shift has no hole, and is that of the depth of r²SCAN's 1s level, for the metals too. A shift with the hole comes from the cost in total energy of taking an electron from one atom's O 1s, In 3d, Ga 2p or Zn 2p shell and out of the cell, while the valence electrons relax, without spin, and the atoms and the other core electrons are held. That cost less the 1s level's depth is set against its mean over eight O, or two atoms of that metal, drawn at random from the perfect cell, and the difference is added to the initial-state shift. A defect's cell is aligned with the perfect one on the levels of the half of the atoms that lie furthest from the defect. The atoms described are any hydroxyl's O, the nearest metal to any H on metal and, where electrons are trapped, the nearby metal or pair of metals whose spheres gain most s electrons in r²SCAN. Beside an H, those must also match the metals that hold the electrons in our DFT code. If that leaves no O or no metal, the most changed one is added, which is that within 4 Å whose 1s level the defect moves most, up or down. In, Ga and Zn count as bonded to O within 2.65, 2.35 and 2.5 Å, and to H within 2.45, 2.2 and 2.25, and H to O within 1.3.", "film's_making": "The film is modelled by 8 cubic, periodic and stoichiometric cells of 168 atoms, with no surface and no hydrogen of their own. A learned potential cooled each from a melt, at 10 K/ps from 1,900 to 700 K, in a swollen box that it then released, which left it less dense, with wider voids. r²SCAN relaxed the cells to zero pressure, though a cube keeps a shear stress of about 1 GPa, and aged them: it put a vacancy (neutral, and +2) or a proton at each O, or a hydride beside each metal atom, relaxed, undid that and relaxed again, and kept any form that was over 0.04 eV lower with no O–O or metal–metal bond. A wider search can still find lower ones. A sputtered or ALD film isn't made so, and its structure may differ.", "known_errors": "An initial-state shift can have the wrong sign beside a defect: in our first 450 or so defects, r²SCAN's hole added 0.4 to 1.0 eV at a hydroxyl, and took 0.3 to 1.0 eV from a metal with trapped electrons, 0.2 ± 0.1 from a hydride's metal and 0.1 ± 0.2 from an O beside a vacancy. Beside a charged defect that was alone, with no free carriers, the shifts would be roughly 0.2 eV higher for each positive charge and lower for each negative one, which can be 100% of them, and that isn't added. The few drawn atoms leave the zero of the shifts with a hole unsure by about 0.04 eV, or 8% of a shift of 0.5 eV. In five defects' cells, a cutoff of 600 eV or four k-points moved r²SCAN's shifts by at most 0.01 eV, or 2% of their mean size. Between gases, such shifts were within about 5% of those of PySCF with all electrons, though each metal had only two or three gases. No larger cell was tried, and no second code has repeated a film.", "lab_check": "Against hydroxyls' measured O 1s shifts in eight crystalline hydroxides and oxyhydroxides, r²SCAN's were 14% (0.16 eV) off on average, mostly too small, which passes our bar of 25%. LAK's and HSE06's were 12% off. In amorphous InGaZnO₄, ZnGa₂O₄ and ZnAl₂O₄, seven separations of O 1s from a metal's line, less the same in that metal's own oxide, were 92% (0.23 eV) off in r²SCAN, which misses that bar, though the sources themselves scatter by 0.1 to 0.3 eV. The shifts of metal–metal bonds in GaSe and InSe had the right sign and were 33% too small, but are too few for a test. No shift at a vacancy or a hydride was checked.", "series": "XPS shifts: oxygen vacancies in amorphous InGaZnO₄ of low density (5.24 g/cm³)", "cell": {"name": "cell 3, site 156", "atoms_with_no_defect": "In24 Ga24 Zn24 O96", "side_Å": 13.47, "film's_density_g/cm³": 5.24}, "charge": "0", "metals_about_the_vacant_site_in_the_perfect_film": "Ga2Zn", "atoms_within_4_Å_of_the_defect_or_described_below,_by_their_numbers_in_this_cell,_xyz_in_Å": "the vacant site: 0.00 0.00 0.00; Zn 61: 0.43 0.01 1.38; Ga 31: 0.92 -1.16 -0.78; O 103: -1.56 0.78 1.84; Ga 27: -2.62 0.78 0.33; O 120: -2.03 1.84 -1.04; O 76: -2.76 -0.95 -0.33; O 152: 2.62 0.99 0.90; O 73: 0.59 -1.29 -2.65; O 127: 0.65 -3.04 -0.68; O 160: 0.63 3.20 0.46; O 92: 2.93 -1.18 -1.27; O 77: 1.22 0.04 3.22; Ga 40: 2.40 2.72 0.35; O 150: 0.47 -2.70 2.44; In 18: -0.76 3.51 -1.07; Ga 45: 0.94 -3.76 0.96", "atoms": [{"line": "O 1s of atom 76", "is": "the most changed O within 4 Å", "neighbours_(and_how_many_O_each_metal_has)": "Ga at 1.84 Å (4 O), Ga at 1.85 Å (4 O), In at 2.16 Å (5 O)", "from_the_defect_Å": 2.94, "in_the_perfect_film": "Ga at 1.83 Å (4 O), Ga at 1.83 Å (4 O), In at 2.20 Å (6 O)", "moved_from_there_Å": 0.15, "initial-state_shift_in_r²SCAN_eV": 0.62, "of_which_the_change_from_the_perfect_film_eV": 0.33, "shift_with_the_hole_eV": {"r²SCAN": 0.66, "LAK": 0.68, "HSE06": 0.69}}, {"line": "Ga 2p of atom 31", "is": "a metal with a share of the trapped electrons", "neighbours": "O at 1.90, 1.91 and 2.06 Å; nearest metal Zn at 2.50 Å", "from_the_defect_Å": 1.68, "in_the_perfect_film": "O at 1.80, 1.83, 1.87 and 1.87 Å; nearest metal Zn at 2.84 Å", "moved_from_there_Å": 0.25, "s_electrons_gained_in_r²SCAN": 0.13, "initial-state_shift_in_r²SCAN_eV": 0.12, "of_which_the_change_from_the_perfect_film_eV": 0.26, "shift_with_the_hole_eV": {"r²SCAN": -0.35, "LAK": -0.35, "HSE06": -0.41}}, {"line": "Zn 2p of atom 61", "is": "a metal with a share of the trapped electrons", "neighbours": "O at 2.01, 2.18 and 2.45 Å; nearest metal Ga at 2.50 Å", "from_the_defect_Å": 1.44, "in_the_perfect_film": "O at 1.92, 1.95, 2.00 and 2.01 Å; nearest metal Ga at 2.83 Å", "moved_from_there_Å": 0.67, "s_electrons_gained_in_r²SCAN": 0.06, "initial-state_shift_in_r²SCAN_eV": 1.1, "of_which_the_change_from_the_perfect_film_eV": 0.89, "shift_with_the_hole_eV": {"r²SCAN": 0.69, "LAK": 0.72, "HSE06": 0.65}}], "other_atoms_within_4_Å": {"columns": "the atom (and its neighbours), its distance from the defect in Å, its initial-state shift in r²SCAN, and the change in that from the perfect film, in eV", "rows": ["O 103 (InGaZn) 2.53 0.92 0.29", "Ga 27 (4 O) 2.75 0.36 0.23", "O 120 (In2Ga) 2.93 -0.17 0.00", "O 152 (InGaZn2) 2.95 -0.19 -0.16", "O 73 (In2GaZn) 3.01 0.02 0.24", "O 127 (InGa2) 3.18 -0.07 -0.10", "O 160 (In2Ga) 3.29 0.14 -0.17", "O 92 (In2GaZn, was InGaZn) 3.41 0.29 0.29", "O 77 (InZn3) 3.44 0.43 0.10", "Ga 40 (4 O) 3.65 -0.51 -0.45", "O 150 (InGa2) 3.67 0.16 -0.01", "In 18 (5 O) 3.75 -0.10 0.01", "Ga 45 (4 O) 3.99 0.03 0.02"]}, "initial-state_shifts_in_r²SCAN_of_the_cell's_95_O": {"mean_change_from_the_perfect_film_of_the_10_within_4_Å_eV": 0.08, "greatest_eV": {"here": 1.12, "at_the_same_sites_in_the_perfect_film": 1.15}, "number_over_+0.8_eV": {"here": 6, "at_the_same_sites_in_the_perfect_film": 4}}, "mean_seconds_for_one_hole_on_16_vCPUs,_with_the_last_two_starting_from_r²SCAN's_orbitals": {"the start in PBEsol": 315, "r²SCAN": 504, "LAK": 567, "HSE06": 2682}, "run_times": ["r²SCAN ground state, with core levels and field gradients, in VASP, 2 runs (167 to 168 atoms): 597 to 925 s each on 16 vCPUs (AMD EPYC, Intel Xeon).", "single points with a core hole in r²SCAN, then LAK, then HSE06, in VASP, 3 runs (167 atoms): 3,618 to 4,774 s each on 16 vCPUs (AMD EPYC, Intel Xeon).", "LAK ground state, with core levels and field gradients, in VASP (167 atoms): 880 s on 16 vCPUs (Intel Xeon).", "HSE06 ground state, with core levels and field gradients, in VASP (167 atoms): 3,063 s on 16 vCPUs (AMD EPYC)."]}